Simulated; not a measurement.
{"formula": "ScRhPdZn", "space_group": "F-43m", "property": "relaxed structure and formation energy", "method": {"name": "r²SCAN", "program": "dft", "known_error": "On alloys and other crystals with few anions or none in our tests, it missed measured formation enthalpies by 0.05 eV per atom and volumes by 1.5% on average. Its competing phases and elements may have used any of our builds. Put on one zero, their energies agreed within 0.13 meV per atom in nine of ten, but about one magnetic run in fifty ended in another state."}, "notes": ["A learned potential took the relaxation's first steps, and DFT finished it. No distortion of lower symmetry was looked for, except any that an order of spins or orbitals brings, so the crystal may be unstable against one.", "The hull is built from a list of measured and predicted phases of these elements, in the same method. Most of those were relaxed by a learned potential and then loosely by DFT, which in a few left the potential's cell as it was.", "In our tests the cohesive energies of 22 transition metals missed by 0.4 eV per atom on average, and a compound carries its elements' errors in proportion.", "The states at the Fermi level are averaged over about 0.1 eV.", "Our list of phases has no other structure of this formula, so none was compared."], "values": {"formation_energy_eV_per_atom": -0.83, "energy_above_hull_meV_per_atom": 7, "cohesive_energy_eV_per_atom": 4.59, "band_gap_eV": 0.0, "states_at_fermi_level_per_eV_per_atom": 0.45, "unenhanced_sommerfeld_coefficient_mJ_per_K2_per_mol_of_atoms": 1.05, "density_g_per_cm3": 8.76, "volume_Å3_per_atom": 15.14, "magnetic_order": "none", "dimensions_of_bonding": 3, "is_polar": false, "nearest_neighbours_Å": {"Rh–Zn": 2.7, "Sc–Pd": 2.7, "Sc–Rh": 2.7}, "neighbours": {"Sc": "4 Rh at 2.70 Å, 4 Pd at 2.70 Å and 6 Zn at 3.12 Å", "Rh": "4 Sc at 2.70 Å, 4 Zn at 2.70 Å and 6 Pd at 3.12 Å", "Pd": "4 Sc at 2.70 Å, 4 Zn at 2.70 Å and 6 Rh at 3.12 Å", "Zn": "4 Rh at 2.70 Å, 4 Pd at 2.70 Å and 6 Sc at 3.12 Å"}, "lowest_mixture_of_other_formulas": [{"formula": "Sc2Rh3Zn", "space_group": "P-3m1", "share_of_atoms": 0.5, "formation_energy_eV_per_atom": -0.936, "structure_is_from": "Alexandria"}, {"formula": "ScPd2Zn", "space_group": "I4/mmm", "share_of_atoms": 0.333, "formation_energy_eV_per_atom": -0.81, "structure_is_from": "OQMD"}, {"formula": "PdZn", "space_group": "P4/mmm", "share_of_atoms": 0.167, "formation_energy_eV_per_atom": -0.596, "structure_is_from": "the Materials Project"}], "energy_above_that_mixture_meV_per_atom": 7}, "structure": {"cell": {"a": 6.234}, "sites": [["Sc", "4a", 0, 0, 0], ["Rh", "4c", 0.25, 0.25, 0.25], ["Pd", "4d", 0.75, 0.75, 0.75], ["Zn", "4b", 0.5, 0.5, 0.5]], "relaxed_in": "r²SCAN", "before_relaxation": {"source": "a calculated one from the Open Quantum Materials Database", "space_group": "F-43m", "cell": {"a": 6.293}, "sites": [["Sc", "4a", 0, 0, 0], ["Rh", "4c", 0.25, 0.25, 0.25], ["Pd", "4d", 0.75, 0.75, 0.75], ["Zn", "4b", 0.5, 0.5, 0.5]]}}, "notes_on_the_results": {"notes": ["The formation energy is relative to hcp Sc (ferromagnetic in r²SCAN, unlike the real metal; the moments lower that metal by about 40 meV per Sc atom), fcc Rh, fcc Pd (ferromagnetic in r²SCAN, unlike the real metal; the moments lower that metal by about 10 meV per Pd atom) and hcp Zn.", "No lower state came from starting with parallel spins."]}, "run_times": {"relaxation_and_ground_state": ["The learned potential PET-MAD, first guess at the structure, which DFT may not use (4 atoms): 16 s on 4 vCPUs (Intel Xeon).", "r²SCAN single point, 4 runs (4 atoms): from 5 s (8×8×8 k-mesh, light settings) to 7 s (8×8×8 k-mesh, spin-polarised, light settings) on 4 vCPUs (AMD EPYC), summing to 25 s.", "r²SCAN relaxation, 2 runs (4 atoms, 4 steps): 7 s (9×9×9 k-mesh) and 18 s (15×15×15 k-mesh) on 4 vCPUs (AMD EPYC).", "r²SCAN single point with band energies (4 atoms, 9×9×9 k-mesh, bands at 132 k-points): 9 s on 4 vCPUs (AMD EPYC).", "Together these used 5.0 vCPU-minutes."]}}